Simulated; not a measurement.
{"formula": "ZnIn2O4", "space_group": "Fd-3m", "property": "surface energy and band edges", "of": {"face": "(1 1 1)", "termination": "half a plane of In, with Zn at 0.64 Å beneath it as cut"}, "method": {"name": "r²SCAN on a slab, with HSE06 for the band edges that are marked so", "program": "dft", "known_error": "In our tests on ten faces, ionisation energies were on average 0.4 eV off in HSE06 and 0.8 in r²SCAN, and up to 1.1 and 1.7 too low (MgO), and seven faces' affinities 0.3 and 0.4 eV off on average, and up to 0.9 and 1.2; the surface energy is untested."}, "notes": ["The band edges given are the crystal's own.", "The surface stress is rough: in our test on one face of a metal, it went from 0.8 to 1.9 N/m with the mesh and the thickness.", "The cut leaves half of one plane on each side, and a face that ends in a whole plane can have very different values.", "The cut breaks 8.7 In–O (2.18 Å) and 5.8 Zn–O (2.02 Å) bonds per nm², for the two new faces together.", "The slab is bare and stoichiometric. A learned potential (PET-OMat) chose its cut and starting positions, from which r²SCAN relaxed it, with its middle held. A reconstruction may have been missed.", "The remaining notes are on the crystal's structure and ground state.", "The gap of an oxide of Zn, Cd, In or tetravalent Sn in r²SCAN is often half the real one."], "caution": "Some of these results are doubtful; see the notes after them.", "values": {"surface_energy_J_per_m2": 1.64, "ionisation_energy_eV": 5.84, "electron_affinity_eV": 3.91, "ionisation_energy_hse06_eV": 5.92, "electron_affinity_hse06_eV": 2.96, "work_function_eV": 5.5, "gap_at_face_eV": 0.0, "tensile_surface_stress_averaged_over_directions_N_per_m": -1.3, "outer_atoms_move_out_from_slab_middle_A": {"In": 0.02}}, "structure": {"origin_choice": 2, "cell": {"a": 8.925}, "sites": [["Zn", "8a", 0.125, 0.125, 0.125], ["In", "16d", 0.5, 0.5, 0.5], ["O", "32e", 0.256, 0.256, 0.256]], "relaxed_in": "r²SCAN", "starting_structure": "a calculated one from the Materials Project", "slab": {"atoms": 84, "thickness_A": 15.5, "surface_cell": {"a": 6.31, "b": 10.93, "gamma": 90.0}}}, "ground_state": {"method": "r²SCAN", "program": "dft", "energy_above_hull_meV_per_atom": 33, "magnetic_order": "none"}, "notes_on_the_results": {"notes": ["The face has states of its own at the Fermi level. Moments or a larger reconstruction could open a gap and lower the energy.", "HSE06 was run on a mesh that is coarse for a slab with no gap, so its band edges are less sure.", "HSE06 changes the step in potential across the face by 0.7 eV, far more than usual, so its band edges are less sure.", "The remaining notes are on the crystal's structure and ground state.", "Learned potentials relaxed some other structures of this formula and put them higher, and DFT didn't calculate them, so one may still be lower."]}, "run_times": {"this_property": ["The learned potential PET-OMat, first guess at the structure, which DFT may not use (14 atoms): 19 s on 4 vCPUs (AMD EPYC).", "The learned potential PET-OMat, screening and relaxations of candidate slabs, 3 runs (at most 128 atoms): from 1.9 min (1 face) to 5.1 min (8 faces) on 16 vCPUs, summing to 9.5 min.", "r²SCAN relaxation in a fixed cell (84 atoms, 4 k-points, cell with vacuum, 5 steps): 4 s on one H100 GPU.", "r²SCAN single point, 2 runs: 11 s (28 atoms, 54 k-points) and 67 s (84 atoms, 9 k-points, cell with vacuum) on 4 vCPUs (AMD EPYC).", "r²SCAN relaxation in a fixed cell, 6 runs (cell with vacuum): from 20 s (56 atoms, 6 k-points, 5 steps) to 2.4 min (84 atoms, 24 k-points, 5 steps) on 16 vCPUs (Intel Xeon), summing to 6.9 min.", "r²SCAN single point, 8 runs (cell with vacuum): from 28 s (56 atoms, 8 k-points) to 96 s (84 atoms, 45 k-points) on 16 vCPUs, summing to 6.9 min.", "r²SCAN single point, 6 runs: from 6 s (14 atoms, 80 k-points) to 8.0 min (28 atoms, 585 k-points) on 4 vCPUs, summing to 12 min.", "r²SCAN single point with band energies, 3 runs (cell with vacuum): from 2.5 min (84 atoms, 12 k-points, bands at 16 k-points) to 3.4 min (140 atoms, 9 k-points, bands at 16 k-points) on 16 vCPUs (Intel Xeon), summing to 8.3 min.", "r²SCAN single point with band energies (14 atoms, 4×4×4 k-mesh, bands at 1 k-point): 11 s on 4 vCPUs (Intel Xeon).", "HSE06 single point (14 atoms, 4×4×4 k-mesh): 13 s on 16 vCPUs (AMD EPYC).", "HSE06 single point, 3 runs (cell with vacuum): from 85 s (56 atoms, 4 k-points) to 4.5 min (56 atoms, 8 k-points) on 16 vCPUs (Intel Xeon), summing to 9.2 min.", "Together these used 12 vCPU-hours and 4 s of an H100.", "These runs were for 4 cuts of its faces together."]}}